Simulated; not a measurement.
{"film": "Ir", "face": "Ir(211)", "precursor": "Ir(cod)Cp", "co_reactants": ["H2"], "abbreviations": {"cod": "1,5-cyclooctadiene, C8H12", "CpH": "cyclopentadiene, C5H6", "Cp": "cyclopentadienyl, C5H5"}, "about": "A calculated cycle of thermal atomic layer deposition (ALD), in growth on one face of the film itself, so it says nothing of nucleation on another material. Its values are calculated, and use a measurement only where they say so. The precursor and the process may never have been tried, and volatility wasn't calculated. * marks an adsorbed species, (g) a gas and (s) a solid. Formulas show which atoms are joined, and no multiple bonds.", "caveat": "In rev-vdW-DF2's tests of this slab with Cl, CO and an adatom, a finer k-mesh than the energies' moved an energy of adsorption by up to 0.008 eV (0.4%), a wider cell (where the site was the same) by 0.009 eV (0.5%), and more held layers by 0.02 eV (1.2%), where the percentages are of those energies' mean size.", "series": ["Thermal ALD on Ir(211) with H2, in which the metal's precursor changes", "Thermal ALD on Ir(211) from Ir(cod)Cp, in which the co-reactant changes", "Thermal ALD from Ir(cod)Cp and H2, in which the film or its face changes"], "conditions": "Ir(cod)Cp at 10 Pa for 2 s, then H2 at 100 Pa for 10 s, each followed by 5 s in vacuum.", "method": {"slab": "The slab was cut from the crystal at rev-vdW-DF2's lattice (a = 3.859 Å), and is 8.5 Å thick, with its lowest 50% of atoms held. It has (111) terraces three atoms wide, between (100) steps.", "dft": "Plane-wave PAW DFT in our DFT code. Each adsorbed fragment and each step was calculated alone on a slab about 11 to 14 Å wide. Learned potentials proposed poses and paths, and rev-vdW-DF2 gave the structures and the adsorbates' harmonic vibrations. r²SCAN+rVV10, optB88-vdW and RPBE are single points on those. optB88-vdW is close kin to rev-vdW-DF2, so their agreement shows little. RPBE has no dispersion, and can leave a molecule unbound on those structures, which acts as a false barrier to its landing, so its kinetics means little for bulky precursors.", "network": "The steps were listed by rule: the loss of each ligand, the scissions of small fragments, chosen transfers of H and of ligands, and the ways to volatile products. A step outside that list may be faster. A metal complex or silane that any of our cycles doses is taken only in the pose in which it lands, even where a step makes it on the face. Some have a form that is lower by 0.2 to about 2 eV, so such a step can be far too slow. A larger ligand breaks down only by the one or two routes that a rough search with the learned potential PET-MAD found easiest, and takes H in one order. That choice matters: for one Ru precursor, adding other cycles' carbon fragments cut the growth 7 to 600 times, and the precursor's own deposition thousands of times.", "rates": "Harmonic transition-state theory, on the adsorbates' own modes less a saddle's lowest, with those under 50 cm⁻¹ raised to that, and ideal gases with their full entropy. There's no tunnelling, and equivalent paths count once. Diffusion and a molecule's landing in its adsorbed state are assumed to have no barrier. An atom joins or leaves a solid, with no barrier, as a bare adatom. On a flat face a lone one usually lies well above the solid, so the last ligand may leave more easily at a real step or island. A metal atom can also do so with one of the face's O, as at a kink, and in a further run with one halogen. Either can give etching, which may or may not be real. Where DFT's layers of a compound film's own elements, or of Al or Zn, gather into islands, atoms also pass straight between those and the solids, which can speed etching as well as growth, though a step's values are a lone adatom's. Other atoms first have to leave theirs.", "simulation": "Our own mean-field rate equations, with 15 sites a nm² and nothing fitted to measurements, ran from the clean face for up to 100 cycles. Residues can go on building up for thousands, so even a growth that isn't marked as still changing may later fall, or stop. By-products never return, one with a metal, Si or B but no C or H leaves no faster than its vapour pressure in that functional allows (where it isn't also a reactant, and the calculated solids and 100 Pa of O2 can make it up; RPBE's is often many powers of ten above the others', and can give false etching), and the face keeps its structure. In a cycle, residues stay on top and block the face, and a solid that their chemical potentials favour is only noted. The precursor was also run by itself, on the steps that all its cycles on this face share, and once more with its metal's carbides, nitrides, oxides and phosphides free to grow and one atomic layer of the film within reach. Any carbon of its own can also become graphite, with no barrier, in a third such run, and in no other. In those three its own O, and its N except on a nitride, are crowded as its other fragments are. No other solid has a surface of its own, so the model can miss the growth of an oxide that ends a real window. The cycles ended sooner only where they repeated exactly, or were very slow to integrate. Any others are marked as still changing if their deposit varied by over 5% plus 0.005 atoms a nm² in the last 30, unless they swing. A swing's mean can depend on the time steps. Bare foreign adatoms that are under 1e-20 a site name no solid, unless the face also holds islands of them, or bare carbon chains.", "crowding": "A fragment's binding weakens as in DFT's layers of it, or of one with the same two or more atoms other than H, and steeply beyond the densest, which a small cell can make too sharp for a large ligand. Any other, and NH3, is raised by the layer's spreading pressure times its van der Waals footprint, and if it's volatile by at most its binding. Any attraction in DFT's layers is left out, unless single atoms gather into islands. A gas with a calculated vapour pressure counts as volatile above 1e-4 Pa, a sharp switch that can itself start or stop the growth. Only this cycle's own layers lend their curves, so another cycle on this face may crowd the same fragment differently. A molecule that may lie on top of the layer takes almost no room, so one that evaporates slowly can pile up past a layer. A metal complex's saddle is raised as its reactants are, and any other by the mean of its two sides. There are no hydrogen bonds between unlike species, so NH3 and H2O are hindered too much. In 5678 of our rev-vdW-DF2 calculations of a fragment or a saddle in a layer of another, made after this rule was chosen, the mean rise was 0.52 eV, and 0.80 eV by this rule, whose mean error was 0.50 eV (77% of the rises' mean size). 40% of those layers were of O, CO, Cl or F, and 75% on pure metals. A full layer can jam, since a step's products need their whole size in it, which can give a false lack of growth. Growth can be very sensitive to those sizes: making one residue 7% smaller cut one cycle's a hundredfold, and giving fragments that differ only in H their own sizes, in place of one, moved some onsets by over 200 K, in several functionals alike. The model also assumes that H crowds only H, that bare metal atoms crowd only each other, that a co-reactant's own O, N, halogen, Si, B, Al or Zn species crowd only each other (but for O beside a halide or oxide precursor), and that all the rest crowd each other. In DFT's layers those groups do crowd each other. The assumption stands in for a real layer's defects and for reactions on top of it, so the groups' amounts can add up to more than a real face holds. One further run has a single group. Where a layer was calculated in two cells, and its lone fragment binds more strongly in the wider one than in the narrower, that gain is left out, as is any smaller repulsion."}, "checks_against_measurements": ["This model missed our pass mark against published processes (70% of each outcome right, and temperatures within 50 K, better than guessing their median and 75% in order). So did an earlier version, whose cases guided its changes. It ran at its own doses, on flat faces, and is fitted to no case, but wasn't built blind to any. Growth counted, self-limited or not, at any temperature that the paper tried, unless one foreign solid stayed favoured. The figures are rev-vdW-DF2's. Its new cases are too few for a pass. Of 6 processes that grew the metal, it grew it in 3, but all of those are just old cases with one more dose. In 6 that grew an oxide or a nitride, it grew no metal, but nothing else either. For 7 precursors, its temperatures of decomposition were a mean 219 K from the published ones (42% of the absolute temperature; +162 K with its sign), or 120 K (23%; +40 K) if their carbon can become graphite, against 85 K for guessing their median. Many of the published ones are only upper bounds, and one is disputed. On the old cases, which are no test of the changes, it grew the metal in 19 of the 24 that did (RPBE in 4, and rev-vdW-DF2 in 2 if every adsorbate crowds every other), and wrongly in 3 of the 11 that didn't. It was off by 78 K (16%; +58 K) in 18 lowest reported temperatures of growth, against 47 K for guessing, and by 267 K (50%; +255 K) in 8 of decomposition, or 126 K (24%; +37 K) with graphite, against 86 K. Temperatures outside 50 to 650 °C count as those ends, and without graphite 9 of the 15 precursors didn't decompose below 650 °C. Most of the processes that grew the metal burn the ligands of Ru, Rh or Ir, and none confirms the model's growth from a chloride, or of a silicide or an aluminide.", "Against the tabulated enthalpies of 26 whole reactions of 12 precursors (halides, carbonyls and RuO₄), for each molecule of precursor, the mean absolute error was 1.57 eV (47% of the mean size) in rev-vdW-DF2, 1.59 (47%) in r²SCAN+rVV10, 1.94 (57%) in optB88-vdW and 1.76 (52%) in RPBE. Every one was too far uphill in every method, so the methods' spread doesn't show this error. VASP repeated three of them in all but RPBE, and was a further 0.05 to 0.36 eV uphill (2% to 13% of the error). In rev-vdW-DF2, 93 differences between them of over 0.3 eV (5.1 on average) were 15% off, and 95% had the right sign. So rev-vdW-DF2 missed our pass mark (0.5 eV and 15%). For 3 that burn two precursors' ligands, the mean absolute error was 5.53 eV (8.9% of the mean size) in rev-vdW-DF2, 4.46 (7.1%) in r²SCAN+rVV10, 5.67 (9.1%) in optB88-vdW and 4.88 (7.8%) in RPBE. So rev-vdW-DF2 missed our pass mark (the same).", "Against 15 barriers of small molecules on Ru, Rh, Ir and NiAl, derived from measurements (three are those of functionals that match molecular beams, one of them RPBE), the mean absolute error was 0.41 eV (46% of the mean size) in rev-vdW-DF2, 0.50 (55%) in r²SCAN+rVV10, 0.35 (39%) in optB88-vdW and 0.16 (18%) in RPBE. On average rev-vdW-DF2 put the 7 from the gas 0.56 eV (77%) too low, the 5 splittings on the surface 0.29 eV (31%) too low and the 3 recombinations 0.28 eV (22%) too high. In rev-vdW-DF2, 29 differences between them of over 0.2 eV (0.87 on average) were 58% off, and 86% had the right sign. So rev-vdW-DF2 missed our pass mark (0.2 eV and 25%, with differences under 50% off and 85% right in sign). RPBE met it. Trends between faces are barely tested. No measured case had a halogen, a precursor or a large ligand, or was on Mo or a silicide.", "Against 9 binding energies of H, O and small molecules on Ru, Rh and Ir, derived from measurements, the mean absolute error was 0.33 eV (29% of the mean size) in rev-vdW-DF2, 0.49 (43%) in r²SCAN+rVV10, 0.33 (29%) in optB88-vdW and 0.29 (25%) in RPBE. In rev-vdW-DF2, all of them were too strong. RPBE's error is mostly that of NH₃ and two alkanes, which it binds too weakly or not at all. In rev-vdW-DF2, 7 differences between them of over 0.2 eV (0.61 on average) were 25% off, and 100% had the right sign. So rev-vdW-DF2 missed our pass mark (0.2 eV and 25%, with differences under 50% off and 85% right in sign). Trends between faces are barely tested. No measured case had a halogen, a precursor or a large ligand, or was on Mo or a compound."], "this_network": {"fragments": 71, "steps": {"with a saddle": 86, "with no saddle on their lowest proposed path": 3, "with an estimated top": 1}, "layers": 9}, "how_steps_are_given": "Each functional's list is the reaction energy and the barrier (electronic, in eV), and log10 of the rate constant per second at 200, 300 and 400 °C. All are for the bare face, and count from reactants that lie apart, so crowding changes them. A rate is the constant times each reactant's coverage, and a landing's is for one site at its dose's pressure. The bonds and the prefactor are rev-vdW-DF2's, and the prefactor goes with the electronic barrier at 300 °C. The lists of fastest steps rank only scissions, chosen transfers and desorption, and not additions or most other reverse steps, which may be faster.", "cycle": {"simulation": "rev-vdW-DF2's at 350 °C", "outcome": "self-limited growth", "its last cycle's balance for each Ir atom, to two figures, without traces but with side reactions, which an endless supply of gas can make huge": "Ir(cod)Cp(g) + 15 H2(g) → Ir(s) + 0.26 CpH(g) + 0.28 C2H4(g) + 11 CH4(g)", "route": "One closed route along that cycle's net flows, for one unit of Ir. Others run beside it, so its net reaction needn't be the balance.", "net": {"reaction": "Ir(cod)Cp(g) + 35/2 H2(g) → Ir(s) + 13 CH4(g)", "electronic energy, and free energy at 200, 300 and 400 °C with each gas at 1 bar, in eV": {"rev-vdW-DF2": [-14.33, -9.67, -9.22, -8.72], "r²SCAN+rVV10": [-16.05, -11.38, -10.94, -10.43], "optB88-vdW": [-14.33, -9.66, -9.21, -8.71], "RPBE": [-16.18, -11.52, -11.07, -10.56]}, "agreement": "The functionals agree on the sign at 300 °C, where they differ by up to 1.86 eV, or 18% of its mean size.", "by_other_methods": {"about": "Enthalpy at 298 K, partly from measurement. The gases and the solid's free atoms are in each method, in Gaussians, with rev-vdW-DF2's vibrations. The atoms condense by their elements' measured enthalpies of sublimation (CRC Handbook, 2000), and a compound forms from its elements in rev-vdW-DF2. It has no spin–orbit coupling, whose lowering of a heavy atom would put deposition further downhill. No rate or simulation uses it. Against the tabulated enthalpies of 12 reductions of gaseous halides and oxides by H₂, the mean absolute error was 0.46 eV (20% of the mean size) in ωB97M-V, 0.55 (23%) in ωB97M(2) and 0.35 (15%) in CCSD(T). So ωB97M-V missed our pass mark (0.5 eV and 15%). On the 26 reactions by which the slabs' methods were checked, the mean absolute error was 0.72 eV (21% of the mean size) in ωB97M-V, 0.85 (25%) in ωB97M(2) and 0.32 (9.4%) in CCSD(T). On the 3 that burn ligands, the mean absolute error was 1.68 eV (2.7% of the mean size) in ωB97M-V, 1.68 (2.7%) in ωB97M(2) and 0.32 (2.1%) in CCSD(T) (on the 1 that gave a value). No scored case had Rh or Ir.", "enthalpy_at_25_°C_eV": {"CCSD(T)": -12.25, "ωB97M-V": -12.94, "ωB97M(2)": -12.07}}}, "doses": [{"dose": "Ir(cod)Cp", "sum": "Ir(cod)Cp(g) → Ir(s) + 1/2 CHCCCHCHC* + 5/2 CCHCHC* + 21/4 H2(g)", "steps": [{"step": "Ir(cod)Cp(g) → Ir(cod)(Cp)*", "rev-vdW-DF2": [-4.24, 0.0, 3.6, 3.6, 3.5], "r²SCAN+rVV10": [-4.94, 0.0, 3.6, 3.6, 3.5], "optB88-vdW": [-4.05, 0.0, 3.6, 3.6, 3.5], "RPBE": [-0.86, 0.0, 3.6, 3.6, 3.2]}, {"step": "Ir(cod)(Cp)* → Ir(cod)* + (Cp)*", "note": "Its lowest proposed path had no saddle. Any further barrier is the height of a pose on that path over the lowest one.", "rev-vdW-DF2": [-1.65, 0.13, 12.9, 13.1, 13.1], "r²SCAN+rVV10": [-1.72, 0.16, 12.6, 12.9, 13.1], "optB88-vdW": [-1.71, 0.12, 13.0, 13.1, 13.1], "RPBE": [-2.41, 0.0, 13.0, 13.1, 13.1], "log10_prefactor": 14.2}, {"step": "Ir(cod)* → Ir(cyclo[CCH2CH2CHCHCH2CH2CH])* + H*", "rev-vdW-DF2": [-0.63, 0.16, 12.1, 12.2, 12.2], "r²SCAN+rVV10": [-0.75, 0.1, 12.8, 12.7, 12.7], "optB88-vdW": [-0.53, 0.28, 10.8, 11.1, 11.3], "RPBE": [-0.56, 0.25, 11.1, 11.4, 11.5], "bonds_at_the_saddle": "C–H 1.43 Å", "log10_prefactor": 13.6}, {"step": "Ir(cyclo[CCH2CH2CHCHCH2CH2CH])* → Ir* + cyclo[CCH2CH2CHCHCH2CH2CH]*", "rev-vdW-DF2": [0.36, 1.82, -4.9, -1.6, 0.7], "r²SCAN+rVV10": [0.26, 1.94, -6.2, -2.6, -0.2], "optB88-vdW": [0.42, 1.72, -3.8, -0.7, 1.5], "RPBE": [0.52, 1.71, -3.7, -0.6, 1.6], "bonds_at_the_saddle": "Ir–C 2.33 Å", "log10_prefactor": 14.5}, {"step": "cyclo[CCH2CH2CHCHCH2CH2CH]* → cyclo[CCH2CH2CCHCH2CH2CH]* + H*", "rev-vdW-DF2": [-0.38, 0.25, 11.1, 11.4, 11.6], "r²SCAN+rVV10": [-0.35, 0.33, 10.2, 10.7, 11.0], "optB88-vdW": [-0.34, 0.3, 10.6, 11.0, 11.3], "RPBE": [-0.25, 0.38, 9.7, 10.2, 10.6], "bonds_at_the_saddle": "C–H 1.55 Å", "log10_prefactor": 13.6}, {"step": "cyclo[CCH2CH2CCHCH2CH2CH]* → cyclo[CCCH2CH2CCHCH2CH2]* + H*", "rev-vdW-DF2": [-0.88, 0.03, 13.0, 13.1, 13.1], "r²SCAN+rVV10": [-1.05, 0.0, 13.0, 13.1, 13.1], "optB88-vdW": [-0.81, 0.1, 12.6, 12.7, 12.7], "RPBE": [-0.87, 0.04, 13.0, 13.1, 13.1], "bonds_at_the_saddle": "C–H 1.32 Å", "log10_prefactor": 13.3}, {"step": "cyclo[CCCH2CH2CCHCH2CH2]* → cyclo[CCCH2CH2CHCCH2CH]* + H*", "rev-vdW-DF2": [-0.27, 0.73, 6.5, 7.6, 8.5], "r²SCAN+rVV10": [-0.33, 0.73, 6.5, 7.7, 8.5], "optB88-vdW": [-0.19, 0.83, 5.4, 6.8, 7.7], "RPBE": [-0.15, 0.87, 5.1, 6.5, 7.5], "bonds_at_the_saddle": "C–H 1.57 Å", "log10_prefactor": 14.1}, {"step": "cyclo[CCCH2CH2CHCCH2CH]* → CCH2CH2CHCCH2CHC*", "rev-vdW-DF2": [-0.14, 0.92, 3.9, 5.6, 6.7], "r²SCAN+rVV10": [-0.28, 0.89, 4.2, 5.8, 6.9], "optB88-vdW": [-0.09, 0.93, 3.8, 5.4, 6.6], "RPBE": [-0.01, 0.87, 4.4, 6.0, 7.1], "bonds_at_the_saddle": "C–C 1.93 Å", "log10_prefactor": 13.6}, {"step": "CCH2CH2CHCCH2CHC* → CCH2CH2CCCH2CHC* + H*", "rev-vdW-DF2": [-0.63, 0.95, 4.4, 5.9, 7.0], "r²SCAN+rVV10": [-0.73, 0.95, 4.4, 5.9, 7.0], "optB88-vdW": [-0.57, 1.18, 2.0, 4.0, 5.3], "RPBE": [-0.8, 1.49, -1.3, 1.2, 2.9], "bonds_at_the_saddle": "C–H 1.43 Å", "log10_prefactor": 14.3}, {"step": "CCH2CH2CCCH2CHC* → CCH2CH2C* + CCH2CHC*", "rev-vdW-DF2": [-0.3, 1.37, -1.0, 1.4, 3.2], "r²SCAN+rVV10": [-0.43, 1.38, -1.2, 1.3, 3.0], "optB88-vdW": [-0.28, 1.46, -2.0, 0.6, 2.4], "RPBE": [0.0, 1.69, -4.4, -1.4, 0.7], "bonds_at_the_saddle": "C–C 1.83 Å", "log10_prefactor": 13.4}, {"step": "(Cp)* → cyclo[CCHCHCHCH]* + H*", "rev-vdW-DF2": [0.11, 1.16, 2.7, 4.6, 6.0], "r²SCAN+rVV10": [-0.1, 1.06, 3.8, 5.5, 6.7], "optB88-vdW": [0.25, 1.3, 1.2, 3.4, 4.9], "RPBE": [0.51, 1.56, -1.6, 1.1, 3.0], "bonds_at_the_saddle": "C–H 1.48 Å", "log10_prefactor": 14.8}, {"step": "cyclo[CCHCHCHCH]* → CHCHCHCHC*", "rev-vdW-DF2": [-0.24, 1.07, 1.9, 3.9, 5.2], "r²SCAN+rVV10": [-0.19, 1.06, 2.0, 4.0, 5.3], "optB88-vdW": [-0.29, 1.13, 1.3, 3.3, 4.8], "RPBE": [-0.46, 1.06, 2.0, 4.0, 5.3], "bonds_at_the_saddle": "C–C 2.01 Å", "log10_prefactor": 13.3}, {"step": "CHCHCHCHC* → CCHCHCHC* + H*", "rev-vdW-DF2": [-0.28, 0.38, 10.7, 11.3, 11.7], "r²SCAN+rVV10": [-0.33, 0.32, 11.4, 11.9, 12.2], "optB88-vdW": [-0.19, 0.41, 10.4, 11.0, 11.4], "RPBE": [-0.08, 0.38, 10.7, 11.3, 11.7], "bonds_at_the_saddle": "C–H 1.38 Å", "log10_prefactor": 14.6}, {"step": "CCHCHCHC* → CCHCHCC* + H*", "rev-vdW-DF2": [-0.01, 0.83, 5.9, 7.2, 8.1], "r²SCAN+rVV10": [-0.2, 0.75, 6.8, 7.9, 8.8], "optB88-vdW": [0.1, 0.96, 4.5, 6.0, 7.1], "RPBE": [-0.12, 0.91, 5.0, 6.5, 7.5], "bonds_at_the_saddle": "C–H 1.61 Å", "log10_prefactor": 14.5}, {"step": "CCHCHCC* → CCHCHC* + C*", "rev-vdW-DF2": [-0.04, 1.28, 0.4, 2.7, 4.4], "r²SCAN+rVV10": [-0.12, 1.35, -0.3, 2.1, 3.8], "optB88-vdW": [-0.05, 1.14, 1.9, 4.0, 5.4], "RPBE": [-0.05, 1.12, 2.1, 4.1, 5.5], "bonds_at_the_saddle": "C–C 2.39 Å", "log10_prefactor": 14.0}, {"step": "CCH2CH2C* → CCH2CHC* + H*", "rev-vdW-DF2": [-0.06, 0.94, 4.4, 6.0, 7.0], "r²SCAN+rVV10": [-0.15, 0.89, 4.9, 6.4, 7.4], "optB88-vdW": [0.01, 1.06, 3.1, 4.9, 6.1], "RPBE": [-0.04, 1.08, 2.9, 4.7, 6.0], "bonds_at_the_saddle": "C–H 1.42 Å", "log10_prefactor": 14.2}, {"step": "CCH2CHC* → CCHCHC* + H*", "times": "2", "rev-vdW-DF2": [-0.28, 0.95, 4.3, 5.8, 6.9], "r²SCAN+rVV10": [-0.36, 0.94, 4.4, 5.9, 7.0], "optB88-vdW": [-0.15, 1.11, 2.6, 4.4, 5.7], "RPBE": [-0.19, 1.2, 1.7, 3.6, 5.0], "bonds_at_the_saddle": "C–H 1.52 Å", "log10_prefactor": 14.2}, {"step": "C* + H* → CH*", "times": "1/2", "rev-vdW-DF2": [-0.05, 0.89, 3.9, 5.6, 6.7], "r²SCAN+rVV10": [0.08, 0.97, 3.1, 4.9, 6.1], "optB88-vdW": [-0.09, 0.9, 3.8, 5.5, 6.7], "RPBE": [-0.12, 0.87, 4.1, 5.7, 6.9], "bonds_at_the_saddle": "C–H 1.51 Å", "log10_prefactor": 13.4}, {"step": "CH* + C* → CHC*", "times": "1/2", "rev-vdW-DF2": [-0.23, 1.12, 1.4, 3.5, 4.9], "r²SCAN+rVV10": [-0.16, 1.18, 0.8, 3.0, 4.5], "optB88-vdW": [-0.19, 1.12, 1.4, 3.4, 4.9], "RPBE": [-0.15, 1.17, 0.9, 3.0, 4.5], "bonds_at_the_saddle": "C–C 2.28 Å", "log10_prefactor": 13.3}, {"step": "CCHCHC* + CHC* → CHCCCHCHC*", "times": "1/2", "rev-vdW-DF2": [0.47, 1.54, -3.1, -0.3, 1.8], "r²SCAN+rVV10": [0.6, 1.69, -4.8, -1.6, 0.6], "optB88-vdW": [0.3, 1.46, -2.3, 0.4, 2.4], "RPBE": [0.37, 1.6, -3.8, -0.8, 1.3], "bonds_at_the_saddle": "C–C 1.76 Å", "log10_prefactor": 13.3}, {"step": "2 H* → H2*, with no saddle by assumption", "times": "21/4", "note": "Many starts of H2* fell apart as they relaxed on the learned potential PET-MAD, so the simulation lets it split and rejoin with no saddle, beside any path that has one. DFT didn't test that.", "reaction_energy_eV": {"rev-vdW-DF2": 1.48, "r²SCAN+rVV10": 1.76, "optB88-vdW": 1.35, "RPBE": 1.31}}, {"step": "H2* → H2(g)", "times": "21/4", "rev-vdW-DF2": [0.06, 0.06, 11.6, 11.6, 11.5], "r²SCAN+rVV10": [0.07, 0.07, 11.5, 11.5, 11.4], "optB88-vdW": [0.07, 0.07, 11.4, 11.4, 11.4], "RPBE": [-0.02, 0.0, 12.4, 12.2, 12.1], "log10_prefactor": 12.1}, {"step": "Ir* → Ir(s)", "reaction_energy_eV": {"rev-vdW-DF2": -0.52, "r²SCAN+rVV10": -0.51, "optB88-vdW": -0.49, "RPBE": -0.47}}]}, {"dose": "H2", "sum": "1/2 CHCCCHCHC* + 5/2 CCHCHC* + 91/4 H2(g) → 13 CH4(g)", "steps": [{"step": "CHCCCHCHC* → CCHCHC* + CHC*", "times": "1/2", "rev-vdW-DF2": [-0.47, 1.07, 2.2, 4.1, 5.5], "r²SCAN+rVV10": [-0.6, 1.09, 1.9, 3.9, 5.3], "optB88-vdW": [-0.3, 1.15, 1.3, 3.3, 4.8], "RPBE": [-0.37, 1.23, 0.4, 2.6, 4.2], "bonds_at_the_saddle": "C–C 1.76 Å", "log10_prefactor": 13.5}, {"step": "CCHCHC* → CHCHC* + C*", "times": "3", "rev-vdW-DF2": [-0.35, 1.17, 1.0, 3.1, 4.6], "r²SCAN+rVV10": [-0.51, 1.11, 1.6, 3.6, 5.0], "optB88-vdW": [-0.35, 1.21, 0.6, 2.8, 4.3], "RPBE": [-0.3, 1.25, 0.2, 2.4, 4.0], "bonds_at_the_saddle": "C–C 1.73 Å", "log10_prefactor": 13.4}, {"step": "CHCHC* → CHC* + CH*", "times": "3", "rev-vdW-DF2": [-0.16, 1.4, -1.1, 1.4, 3.2], "r²SCAN+rVV10": [-0.22, 1.37, -0.8, 1.6, 3.4], "optB88-vdW": [-0.1, 1.43, -1.5, 1.1, 2.9], "RPBE": [-0.15, 1.45, -1.6, 1.0, 2.8], "bonds_at_the_saddle": "C–C 2.07 Å", "log10_prefactor": 13.7}, {"step": "H2(g) → H2*", "times": "91/4", "rev-vdW-DF2": [-0.06, 0.0, 5.8, 5.7, 5.7], "r²SCAN+rVV10": [-0.07, 0.0, 5.8, 5.7, 5.7], "optB88-vdW": [-0.07, 0.0, 5.8, 5.7, 5.7], "RPBE": [0.02, 0.02, 5.8, 5.7, 5.7]}, {"step": "CHC* → CH* + C*", "times": "7/2", "rev-vdW-DF2": [0.23, 1.35, -0.8, 1.7, 3.4], "r²SCAN+rVV10": [0.16, 1.33, -0.7, 1.8, 3.5], "optB88-vdW": [0.19, 1.31, -0.4, 1.9, 3.6], "RPBE": [0.15, 1.32, -0.5, 1.9, 3.6], "bonds_at_the_saddle": "C–C 2.28 Å", "log10_prefactor": 13.5}, {"step": "H2* → 2 H*, with no saddle by assumption", "times": "91/4", "note": "Many starts of H2* fell apart as they relaxed on the learned potential PET-MAD, so the simulation lets it split and rejoin with no saddle, beside any path that has one. DFT didn't test that.", "reaction_energy_eV": {"rev-vdW-DF2": -1.48, "r²SCAN+rVV10": -1.76, "optB88-vdW": -1.35, "RPBE": -1.31}}, {"step": "C* + H* → CH*", "times": "13/2", "values": "as above"}, {"step": "CH* + H* → CH2*", "times": "13", "rev-vdW-DF2": [0.4, 0.89, 3.4, 5.1, 6.3], "r²SCAN+rVV10": [0.51, 0.98, 2.4, 4.3, 5.6], "optB88-vdW": [0.3, 0.86, 3.6, 5.3, 6.5], "RPBE": [0.27, 0.84, 3.9, 5.5, 6.7], "bonds_at_the_saddle": "C–H 1.22 Å", "log10_prefactor": 12.9}, {"step": "CH2* + H* → CH3*", "times": "13", "rev-vdW-DF2": [0.44, 0.6, 6.7, 7.8, 8.7], "r²SCAN+rVV10": [0.48, 0.63, 6.3, 7.6, 8.4], "optB88-vdW": [0.43, 0.6, 6.6, 7.8, 8.6], "RPBE": [0.4, 0.57, 6.9, 8.1, 8.8], "bonds_at_the_saddle": "C–H 1.57 Å", "log10_prefactor": 13.1}, {"step": "CH3* + H* → CH4*", "times": "13", "rev-vdW-DF2": [0.8, 1.03, 2.4, 4.4, 5.9], "r²SCAN+rVV10": [0.94, 1.16, 1.0, 3.3, 4.9], "optB88-vdW": [0.68, 0.98, 2.9, 4.8, 6.2], "RPBE": [0.62, 0.93, 3.4, 5.3, 6.6], "bonds_at_the_saddle": "C–H 1.43 Å", "log10_prefactor": 13.5}, {"step": "CH4* → CH4(g)", "times": "13", "rev-vdW-DF2": [0.22, 0.22, 11.6, 11.9, 12.0], "r²SCAN+rVV10": [0.36, 0.36, 10.1, 10.6, 11.0], "optB88-vdW": [0.22, 0.22, 11.6, 11.9, 12.0], "RPBE": [-0.17, 0.0, 13.0, 13.1, 13.1], "log10_prefactor": 13.8}]}]}, "competing_reactions": {"fastest_steps_of_each_reactant_and_ligand": {"Ir(cod)(Cp)*": [{"step": "Ir(cod)(Cp)* → Ir(cod)* + (Cp)*", "values": "as above"}, {"step": "Ir(cod)(Cp)* → Ir(cyclo[CCH2CH2CHCHCH2CH2CH])(Cp)* + H*", "rev-vdW-DF2": [-1.72, 0.23, 11.8, 12.1, 12.3], "r²SCAN+rVV10": [-1.97, 0.24, 11.8, 12.0, 12.2], "optB88-vdW": [-1.66, 0.28, 11.3, 11.7, 11.9], "RPBE": [-1.98, 0.0, 13.0, 13.1, 13.1], "bonds_at_the_saddle": "C–H 1.40 Å", "log10_prefactor": 14.1}, {"step": "Ir(cod)(Cp)* → Ir(Cp)* + cod*", "note": "Its top is the highest of several saddles.", "rev-vdW-DF2": [-1.47, 0.48, 8.7, 9.4, 9.9], "r²SCAN+rVV10": [-1.56, 0.44, 9.1, 9.8, 10.2], "optB88-vdW": [-1.54, 0.54, 8.1, 8.9, 9.5], "RPBE": [-2.21, 0.25, 11.2, 11.5, 11.7], "bonds_at_the_saddle": "Ir–C 3.26 Å", "log10_prefactor": 13.6}, {"step": "Ir(cod)(Cp)* → Ir(cod)Cp(g)", "rev-vdW-DF2": [4.24, 4.24, -25.4, -17.4, -11.9], "r²SCAN+rVV10": [4.94, 4.94, -32.8, -23.6, -17.1], "optB88-vdW": [4.05, 4.05, -23.3, -15.7, -10.5], "RPBE": [0.86, 0.86, 10.7, 12.3, 13.1], "log10_prefactor": 19.9}], "H2*": [{"step": "H2* → H2(g)", "values": "as above"}, {"step": "H2* → 2 H*", "rev-vdW-DF2": [-1.48, 0.1, 10.3, 10.5, 10.6], "r²SCAN+rVV10": [-1.76, 0.04, 11.0, 11.0, 11.1], "optB88-vdW": [-1.35, 0.12, 10.1, 10.3, 10.5], "RPBE": [-1.31, 0.23, 9.0, 9.4, 9.6], "bonds_at_the_saddle": "H–H 0.77 Å", "log10_prefactor": 11.4}], "cod*": [{"step": "cod* → cyclo[CCH2CH2CHCHCH2CH2CH]* + H*", "rev-vdW-DF2": [-0.42, 0.41, 9.7, 10.2, 10.5], "r²SCAN+rVV10": [-0.59, 0.38, 10.0, 10.5, 10.8], "optB88-vdW": [-0.26, 0.58, 7.8, 8.7, 9.2], "RPBE": [-0.3, 0.65, 7.2, 8.1, 8.8], "bonds_at_the_saddle": "C–H 1.49 Å", "log10_prefactor": 13.8}, {"step": "cod* → cod(g)", "rev-vdW-DF2": [3.26, 3.26, -15.5, -9.5, -5.4], "r²SCAN+rVV10": [3.78, 3.78, -21.0, -14.1, -9.3], "optB88-vdW": [3.17, 3.17, -14.5, -8.7, -4.7], "RPBE": [1.5, 1.5, 3.3, 5.9, 7.8], "log10_prefactor": 19.1}], "(Cp)*": [{"step": "(Cp)* → cyclo[CCHCHCHCH]* + H*", "values": "as above"}]}, "the_precursor_alone": {"about": "One dose and purge of the precursor on the clean face at 400 °C, in rev-vdW-DF2's simulation.", "gases_given_off_less_taken_up_per_nm2": {"H2(g)": 7.4, "Ir(cod)Cp(g)": -1.6, "CpH(g)": 0.18}, "left_on_each_nm2": {"CHCHC*": 2.4, "CHCCCHCHC*": 1.7, "CCHCHCC*": 0.24, "CCHCHC*": 0.16}, "one_of_its_routes": "Ir(cod)Cp(g) → Ir(s) + 4/3 CHCCCHCHC* + 5/3 CHCHC* + 29/6 H2(g)", "steps": [{"step": "Ir(cod)Cp(g) → Ir(cod)(Cp)*", "values": "as above"}, {"step": "Ir(cod)(Cp)* → Ir(cod)* + (Cp)*", "values": "as above"}, {"step": "Ir(cod)* → Ir(cyclo[CCH2CH2CHCHCH2CH2CH])* + H*", "values": "as above"}, {"step": "Ir(cyclo[CCH2CH2CHCHCH2CH2CH])* → Ir* + cyclo[CCH2CH2CHCHCH2CH2CH]*", "values": "as above"}, {"step": "cyclo[CCH2CH2CHCHCH2CH2CH]* → cyclo[CCH2CH2CCHCH2CH2CH]* + H*", "values": "as above"}, {"step": "cyclo[CCH2CH2CCHCH2CH2CH]* → cyclo[CCCH2CH2CCHCH2CH2]* + H*", "values": "as above"}, {"step": "cyclo[CCCH2CH2CCHCH2CH2]* → cyclo[CCCH2CH2CHCCH2CH]* + H*", "values": "as above"}, {"step": "cyclo[CCCH2CH2CHCCH2CH]* → CCH2CH2CHCCH2CHC*", "values": "as above"}, {"step": "CCH2CH2CHCCH2CHC* → CCH2CH2CCCH2CHC* + H*", "values": "as above"}, {"step": "CCH2CH2CCCH2CHC* → CCH2CH2C* + CCH2CHC*", "values": "as above"}, {"step": "(Cp)* → cyclo[CCHCHCHCH]* + H*", "values": "as above"}, {"step": "cyclo[CCHCHCHCH]* → CHCHCHCHC*", "values": "as above"}, {"step": "CHCHCHCHC* → CCHCHCHC* + H*", "values": "as above"}, {"step": "CCHCHCHC* → CCHCHCC* + H*", "values": "as above"}, {"step": "CCHCHCC* → CCHCHC* + C*", "values": "as above"}, {"step": "CCH2CH2C* → CCH2CHC* + H*", "values": "as above"}, {"step": "CCH2CHC* → CCHCHC* + H*", "times": "2", "values": "as above"}, {"step": "CCHCHC* → CHCHC* + C*", "times": "5/3", "values": "as above"}, {"step": "C* + H* → CH*", "times": "4/3", "values": "as above"}, {"step": "CH* + C* → CHC*", "times": "4/3", "values": "as above"}, {"step": "CCHCHC* + CHC* → CHCCCHCHC*", "times": "4/3", "values": "as above"}, {"step": "2 H* → H2*, with no saddle by assumption", "times": "29/6", "values": "as above"}, {"step": "H2* → H2(g)", "times": "29/6", "values": "as above"}, {"step": "Ir* → Ir(s)", "values": "as above"}]}, "by_thermodynamics": {"about": "Each reactant's most favourable overall reaction by itself or with the film, whatever its rate, among the calculated solids and this network's gases, by rev-vdW-DF2's free energy at 300 °C.", "Ir(cod)Cp": {"reaction": "Ir(cod)Cp(g) → Ir(s) + 35/4 C(s) + 17/4 CH4(g)", "electronic energy, and free energy at 200, 300 and 400 °C with each gas at 1 bar, in eV": {"rev-vdW-DF2": [-5.72, -8.02, -8.45, -8.87], "r²SCAN+rVV10": [-5.9, -8.21, -8.64, -9.05], "optB88-vdW": [-5.9, -8.2, -8.63, -9.05], "RPBE": [-4.98, -7.28, -7.71, -8.12]}, "agreement": "The functionals agree on the sign at 300 °C, where they differ by up to 0.93 eV, or 11% of its mean size."}, "H2": "none"}, "decomposition_in_the_gas": {"method": "Single points in Gaussian bases in our DFT code, on PBE0-D3(BJ) structures, for the single steps that a search with the learned potential OrbMol-v2 found likeliest. Saddles have transition-state theory's rates, and bonds that break without one a ceiling, from rejoining at every collision. The rates are for 10 Pa of the vapour in 100 Pa of N2, and are forward ones alone, so less is lost where the products rejoin. Surfaces, chains and routes of several steps aren't counted, and can be far faster. Against 5 measured rates of silanes' and aluminium alkyls' eliminations at high pressure, the rates were off by a mean factor of 18.1 in ωB97M-V, 19.8 in PBE0-D3(BJ) and 86.0 in r²SCAN-D4. As free-energy barriers, in ωB97M-V, 8 differences between them of over 0.2 eV (0.68 on average) were 29% off, and 100% had the right sign. So ωB97M-V missed our pass mark (tenfold, with differences under 50% off and 85% right in sign). No transition metal's rate was checked, nor the slowing at low pressure. These rates aren't in the simulation.", "Ir(cod)Cp": {"fastest_at_400_°C": "Ir(cod)Cp → Ir(cyclo[CH2CH2CHCHCH2CHCHCH])Cp + H", "doubts": ["A cyclic diene can pass its hydrogens to the metal and on to another ligand, or lose them as H2, in several steps, which the total lacks."], "log10 of a ceiling on the calculated channels' forward rate per second at 200, 300 and 400 °C": {"ωB97M-V": [-25.0, -17.6, -12.3], "PBE0-D3(BJ)": [-23.2, -16.1, -11.0], "r²SCAN-D4": [-22.3, -15.3, -10.4], "ωB97M(2)": [-25.1, -17.7, -12.4]}}, "H2": {"fastest_at_400_°C": "H2 → 2 H", "log10 of a ceiling on the calculated channels' forward rate per second at 200, 300 and 400 °C": {"ωB97M-V": [-39.8, -31.6, -25.8], "PBE0-D3(BJ)": [-38.0, -30.1, -24.5], "r²SCAN-D4": [-39.4, -31.3, -25.6], "ωB97M(2)": [-39.8, -31.6, -25.8], "CCSD(T)": [-40.2, -31.9, -26.1]}}}}, "simulated_growth": {"about": "Simulated every 25 °C. Growth is the metal's atoms a nm² in the last cycle, and counts from 0.15. It's unlimited, as in chemical vapour deposition, if it's over 30 or if a dose of the precursor by itself still deposits over a quarter as much after 200 to 1,900 s of it, on the shared steps, which lack any traps or routes that this cycle's add. That deposit may then still be changing, by tenfold or more. What one reactant deposits otherwise is named at about that share, and etching is a net loss of the metal. Such rates assume an endless supply of gas. Self-limited growth needn't be saturated, since the cycle may clear the residues that stop a reactant by itself. A window is where growth is self-limited, the metal's share of the deposit is within 9 at.% of the film's, the precursor doesn't go on depositing with its residues, and no foreign solid is named. One is named only if it's favoured at the end of every dose (in unlimited growth, of the precursor's), among the elements and the incomplete set of compounds, nearly all binary, that were calculated. The face also has to hold over one atom a nm² of each of its foreign elements, even if only in whole ligands, so a solid may be favoured within a window too. Of several, the one that gains most for each of its atoms is named, though another may be more stable. Where the cycles swing, and no solid passes that test in all of them, one that passes it in over half of them is named. Wherever growth passed those tests as self-limited, up to five cycles were also run with the precursor's dose 100 times as long, and likewise with that of any co-reactant with Al or Zn. The precursor's part of a deposit is its metal, and that co-reactant's is all the rest. Unless that part was then under 4.5 atoms a nm², or under 7.5 times the usual growth, whole runs followed with the dose 10 and 100 times as long, and one that swings gives its mean. A rise from one length to the next is steep if each usual dose's length adds over 0.15 atoms a nm², and over a quarter of the usual growth. Growth doesn't count as self-limited where that part passes 45 atoms a nm² (80 for the precursor on a metal, with a co-reactant of Si or B, or with one of Al or Zn where the precursor alone deposits under 0.15) with or after a steep rise, even if it then levels off. Where the hundredfold dose gave under 45, but over 13.5 and over 22.5 times the usual growth, a dose 1,000 times as long was run too, which counts only if its own rise is steep. All those runs start from the clean face, which a longer dose can poison sooner, so a rise can be missed. The amounts are given up to 400 °C, and not for the further runs. All four functionals put every checked deposition from a halide, a carbonyl or RuO4 too far uphill, by about half of its enthalpy's mean size, so a lack of growth, or etching, may be false even where they agree.", "doubt": "In the model all sites are alike, and each fragment and top has the best place that was found, so on this face every site can act as the step's edge, and the terraces have no paths of their own. As the precursor lands, a ligand already lets go of much of its hold on the metal, so its binding includes that, and its first barriers aren't those of the whole molecule. Whether a search finds such a form is partly chance, and can make similar precursors' binding differ by over 2 eV. The precursor's carbon has no sink in the model's main runs, so any that stays shuts the face, and limits the growth by assumption. A lack of deposition by the precursor alone, or a window's upper end, is therefore no sign that it's stable. In the other limit, if its carbon can also become graphite with no barrier, which may be too easy, the precursor alone first goes on depositing at 400 °C in rev-vdW-DF2. Only bare C atoms and chains become graphite, so any other fragments can jam the face, and delay that by over 100 K. At 300 to 325 °C in rev-vdW-DF2; 275 and 350 °C in r²SCAN+rVV10; 375 to 400 °C in optB88-vdW; 225 °C in RPBE the cycles don't settle, but swing, and their mean is given. Such swings need the model's uniform layer, and may not be real. Whether rev-vdW-DF2 has a window rests on which adsorbates are assumed to crowd each other.", "rev-vdW-DF2": {"outcomes": {"50 to 75 °C": "no growth of Ir", "100 to 200 °C": "no growth of Ir, with solid C favoured", "225 °C": "no growth of Ir", "250 to 275 °C": "no growth of Ir, with solid C favoured", "300 to 650 °C": "self-limited growth"}, "°C": [100, 150, 200, 250, 300, 350, 400], "Ir in a cycle": [0, 0, 0, 0, 0.97, 1.7, 1.6], "Ir from the precursor alone, with no sink for its carbon": [0, 0, 0, 0, 0, 0, 0], "Ir from the precursor alone, if its residues can form solids, and its carbon graphite, with no barrier": [0, 0, 0, 0, 0, 0, 1.9], "still_changing_in_the_last_cycle": "225 °C", "where_the_layer_swings_from_cycle_to_cycle_so_that_the_last_ones'_mean_is_given": "300 to 325 °C", "C left in broken ligands by its first dose": [26, 26, 26, 25, 22, 20, 20], "at_275_°C_where_the_cycles_give_no_growth": {"left_on_each_nm2": {"CHCHC*": 4.5, "CHCCCHCHC*": 0.7, "H*": 0.15}, "most_limiting_step": "None was found within a few cycles, but making CHCHC* → CHC* + CH* ten times faster both ways helps later. Over the last 20 of 200 more cycles the mean growth is 5.3e-05 with that haste, and 2.3e-05 without. No other step was followed so long."}}, "r²SCAN+rVV10": {"outcomes": {"50 to 75 °C": "no growth of Ir", "100 to 250 °C": "no growth of Ir, with solid C favoured", "275 °C": "self-limited growth, with solid C favoured", "300 °C": "no growth of Ir", "325 °C": "no growth of Ir, with solid C favoured", "350 to 650 °C": "self-limited growth"}, "°C": [100, 150, 200, 250, 300, 350, 400], "Ir in a cycle": [0, 0, 0, 0, 0, 0.89, 1.6], "Ir from the precursor alone, with no sink for its carbon": [0, 0, 0, 0, 0, 0, 0], "Ir from the precursor alone, if its residues can form solids, and its carbon graphite, with no barrier": [0, 0, 0, 0, 0, 0, 1.9], "where_the_layer_swings_from_cycle_to_cycle_so_that_the_last_ones'_mean_is_given": "275 and 350 °C", "C left in broken ligands by its first dose": [17, 25, 24, 23, 23, 21, 20], "at_250_°C_where_the_cycles_give_no_growth": {"left_on_each_nm2": {"H*": 5.4, "CHCHC*": 2.3, "CHCCCHCHC*": 2.1}}}, "optB88-vdW": {"outcomes": {"50 to 75 °C": "no growth of Ir", "100 to 375 °C": "no growth of Ir, with solid C favoured", "400 to 450 °C": "self-limited growth, with solid C favoured", "475 to 650 °C": "self-limited growth"}, "°C": [100, 150, 200, 250, 300, 350, 400], "Ir in a cycle": [0, 0, 0, 0, 0, 0, 0.17], "Ir from the precursor alone, with no sink for its carbon": [0, 0, 0, 0, 0, 0, 0], "Ir from the precursor alone, if its residues can form solids, and its carbon graphite, with no barrier": [0, 0, 0, 0, 0, 0, 2.2], "where_the_layer_swings_from_cycle_to_cycle_so_that_the_last_ones'_mean_is_given": "375 to 450 °C", "C left in broken ligands by its first dose": [26, 26, 26, 26, 24, 20, 20], "at_375_°C_where_the_cycles_give_no_growth": {"left_on_each_nm2": {"CHCHC*": 3.1, "CHCCCHCHC*": 1.4}}}, "RPBE": {"outcomes": {"50 to 125 °C": "no growth of Ir", "150 to 175 °C": "no growth of Ir, with solid C favoured", "200 to 225 °C": "no growth of Ir", "250 to 650 °C": "self-limited growth"}, "°C": [100, 150, 200, 250, 300, 350, 400], "Ir in a cycle": [0, 0, 0.0056, 0.44, 0.95, 0.82, 0.63], "Ir from the precursor alone, with no sink for its carbon": [0, 0, 0, 0.0076, 0, 0, 0], "Ir from the precursor alone, if its residues can form solids, and its carbon graphite, with no barrier": [0, 0, 0, 0.0099, 1.4, 7.8, 41], "where_the_layer_swings_from_cycle_to_cycle_so_that_the_last_ones'_mean_is_given": "225 °C", "C left in broken ligands by its first dose": [8.6, 9.6, 11, 12, 12, 10, 8.2], "at_225_°C_where_the_cycles_give_no_growth": {"left_on_each_nm2": {"CHCHC*": 1.9, "Ir(cyclo[CCH2CH2CHCHCH2CH2CH])*": 1.2, "CCH2CH2CCCH2CHC*": 0.12, "C2*": 0.1}}}, "rev-vdW-DF2, if every adsorbate crowds every other": {"50 °C": "no growth of Ir", "75 to 300 °C": "no growth of Ir, with solid C favoured", "325 to 350 °C": "self-limited growth, with solid C favoured", "375 to 400 °C": "no growth of Ir, with solid C favoured", "425 to 525 °C": "self-limited growth, with solid C favoured", "550 to 650 °C": "self-limited growth"}}, "one_simulated_cycle": {"about": "Cycle 3 of rev-vdW-DF2's simulation at 350 °C, on each nm². Only the largest amounts are given.", "doses": [{"dose": "Ir(cod)Cp", "gases_given_off_less_taken_up": {"H2(g)": 7.2, "Ir(cod)Cp(g)": -1.7, "CpH(g)": 0.42}, "left_after_its_purge": {"CHCHC*": 2.0, "CHCCCHCHC*": 1.6, "CCHCHC*": 0.54, "CCH2CH2CCCH2CHC*": 0.16, "CCHCHCC*": 0.11, "H*": 0.051}}, {"dose": "H2", "gases_given_off_less_taken_up": {"H2(g)": -32, "CH4(g)": 19, "C2H4(g)": 0.47, "Ir(cod)Cp(g)": 0.0061}, "left_after_its_purge": {}}]}, "simulated_window_up_to_400_°C": {"rev-vdW-DF2": "300 to 400 °C", "r²SCAN+rVV10": "350 to 400 °C", "optB88-vdW": "none", "RPBE": "250 to 400 °C", "agreement": "The functionals disagree on whether there is one.", "rev-vdW-DF2, if every adsorbate crowds every other": "none", "what the precursor's own deposition leaves of each window if its carbon can also become graphite with no barrier": {"rev-vdW-DF2": "300 to 375 °C", "r²SCAN+rVV10": "350 to 375 °C", "RPBE": "250 to 275 °C"}, "caveat": "Within rev-vdW-DF2's window, a long dose of the precursor by itself favours solid C. It might go on decomposing on that solid, which the model can't show, so a real window may end far lower.", "solids_within_a_cycle": "At 350 °C rev-vdW-DF2 favours solid C after Ir(cod)Cp, by 1.31 eV an atom. The model keeps such atoms on top, for another dose to remove, so a real film may be less pure, or that solid.", "self-limited growth, without the window's other conditions": {"rev-vdW-DF2": "300 to 400 °C", "r²SCAN+rVV10": "275 and 350 to 400 °C", "optB88-vdW": "400 °C", "RPBE": "250 to 400 °C"}}}